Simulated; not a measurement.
{"step": "cyclo[C(CO)CHCHCHCH]* → cyclo[C(C)CHCHCHCH]* + O*", "face": "Rh(211)", "about": "Part of a network of reactions for the thermal atomic layer deposition of Rh on itself. The slab was cut from the crystal at rev-vdW-DF2's lattice (a = 3.811 Å), and is 8.4 Å thick, with its lowest 50% of atoms held. It has (111) terraces three atoms wide, between (100) steps. In rev-vdW-DF2's tests of this slab with Cl, CO and an adatom, a finer k-mesh than the energies' moved an energy of adsorption by up to 0.02 eV (1.3%), a wider cell (where the site was the same) by 0.006 eV (0.4%), and more held layers by 0.03 eV (1.7%), where the percentages are of those energies' mean size. The clean slab has no moment in rev-vdW-DF2, but r²SCAN+rVV10 has a magnetic state that is 2 meV an atom lower, which isn't used.", "method": "Plane-wave PAW DFT in our DFT code. rev-vdW-DF2 made the structures and vibrations, from starts that learned potentials proposed, and r²SCAN+rVV10, optB88-vdW and RPBE are single points on those structures. optB88-vdW is close kin to rev-vdW-DF2, so their agreement shows little, and RPBE has no dispersion, so it binds large fragments too weakly. A star marks what is adsorbed. Each fragment is alone in its cell on a clean face, where a film that grows is crowded and rough. Energies are electronic, with no zero-point energy unless they say so. The slab is Rh72, with its lowest 36 atoms held, in a cell of 1.07 nm² by 25 Å, with a dipole correction. Its k-mesh is 2×2 shifted for structures and 3×3 for energies, which are extrapolated from a Gaussian smearing of 0.2 eV. Each energy had a search for lower electronic states. rev-vdW-DF2's also tested for a magnet, and the other methods have spin only where it found one. Wavenumbers are with the slab held still, so by the reduced mass the stretch of a bond to one of its atoms is too low, by up to about half where that atom is much the lighter. Reactants and products are each at their lowest found, and apart, from runs that aren't among those timed here. Free molecules and solids were relaxed in rev-vdW-DF2 too, in cells and meshes of their own, and each method has one cutoff for them and the slab. Atoms count as bonded within 1.22 times the sum of their covalent radii plus 0.1 Å, and hollows of different stacking aren't told apart.", "search": "The learned potential PET-MAD began 18 scans and 40 guesses with the bonds half made, and refined the lowest, which it also tried at 24 other places. Another learned potential climbed from 32 copies of the lowest tops. DFT tried 2 of the lowest paths, and a lower one may exist. Moves between sites and conformers are taken to be faster than the step. One calculator jumped between all these structures, which is the likely cause of any warning on its trajectory's energy.", "known_errors": ["Against 15 barriers of small molecules on Ru, Rh, Ir and NiAl, derived from measurements (three are those of functionals that match molecular beams, one of them RPBE), the mean absolute error was 0.41 eV (46% of the mean size) in rev-vdW-DF2, 0.50 (55%) in r²SCAN+rVV10, 0.35 (39%) in optB88-vdW and 0.16 (18%) in RPBE. On average rev-vdW-DF2 put the 7 from the gas 0.56 eV (77%) too low, the 5 splittings on the surface 0.29 eV (31%) too low and the 3 recombinations 0.28 eV (22%) too high. In rev-vdW-DF2, 29 differences between them of over 0.2 eV (0.87 on average) were 58% off, and 86% had the right sign. So rev-vdW-DF2 missed our pass mark (0.2 eV and 25%, with differences under 50% off and 85% right in sign). RPBE met it. Trends between faces are barely tested. No measured case had a halogen, a precursor or a large ligand, or was on Mo or a silicide.", "A random 162 steps were searched again on PET-MAD alone, about three times as hard and from another seed. In rev-vdW-DF2 its top was over 0.1 eV lower (about 14% of a typical barrier) in 24, and that much higher in 11. Only 10 of the lower ones were converged saddles that lead to the products, and those were at most 0.5 eV lower.", "As a test of the program alone, VASP made r²SCAN+rVV10 single points on the same structures for 1099 steps of smaller fragments without spin. Its barriers differed from our DFT code's by a mean 0.004 eV (0.6% of their mean size), and by at most 0.03."], "outcome": "The top is a saddle that was converged on DFT's forces, with a negative curvature along its mode. DFT relaxations from its two sides gave the structures before and after it. Those could stop at 0.05 eV/Å, so either may be a shelf and no true minimum.", "top_above_the_reactants_eV": {"rev-vdW-DF2": 0.88, "r²SCAN+rVV10": 0.85, "optB88-vdW": 0.94, "RPBE": 1.2, "range": "0.35 eV, 36% of their mean size (0.09 eV without RPBE)"}, "top_above_the_free_molecule_eV": {"rev-vdW-DF2": -2.91, "r²SCAN+rVV10": -3.45, "optB88-vdW": -2.66, "RPBE": -0.82, "range": "2.63 eV, 107% of their mean size (0.79 eV without RPBE)", "signs": "agree"}, "reaction_energy_eV": {"rev-vdW-DF2": -0.15, "r²SCAN+rVV10": -0.17, "optB88-vdW": -0.14, "RPBE": -0.08, "range": "0.09 eV, 67% of their mean size (0.03 eV without RPBE)", "signs": "agree"}, "rates": {"about": "By transition-state theory, at kT/h over the highest in free energy of the top and the two sides, with no tunnelling, diffusion or count of equivalent paths. Where two fragments meet, a constant is per site, and is to be multiplied by both coverages. The adsorbate's atoms vibrate harmonically on a rigid slab, with imaginary modes and those under 50 cm⁻¹ raised to that, which understates the entropy of what is loosely bound.", "°C": [200, 300, 400], "forward": {"rev-vdW-DF2_zero_point_change_to_the_top_eV": -0.06, "rev-vdW-DF2_prefactor_over_the_top_at_300_°C_per_s": "3.8e+12", "log10_rate_constant_per_s": {"rev-vdW-DF2": [3.8, 5.4, 6.5], "r²SCAN+rVV10": [4.2, 5.7, 6.7], "optB88-vdW": [3.2, 4.8, 6.0], "RPBE": [0.4, 2.6, 4.1], "range": [3.8, 3.1, 2.6], "range_without_RPBE": [1.0, 0.9, 0.7]}}, "backward": {"rev-vdW-DF2_zero_point_change_to_the_top_eV": -0.02, "rev-vdW-DF2_prefactor_over_the_top_at_300_°C_per_s": "3.2e+12", "log10_rate_constant_per_s": {"rev-vdW-DF2": [1.7, 3.6, 4.9], "r²SCAN+rVV10": [1.9, 3.7, 5.1], "optB88-vdW": [1.1, 3.1, 4.5], "RPBE": [-0.9, 1.5, 3.1], "range": [2.8, 2.2, 2.0], "range_without_RPBE": [0.8, 0.6, 0.6]}}, "from_the_gas": {"about": "Of an ideal gas that is trapped at every collision, and then either leaves or takes this step, on 15 sites a nm².", "collisions_per_site_and_s_at_10_Pa": [8400.0, 7600.0, 7100.0], "log10_chance_per_collision": {"rev-vdW-DF2": [0.0, 0.0, 0.0], "r²SCAN+rVV10": [0.0, 0.0, 0.0], "optB88-vdW": [0.0, 0.0, 0.0], "RPBE": [0.0, -0.1, -0.5], "range": [0.0, 0.1, 0.5], "range_without_RPBE": [0.0, 0.0, 0.0]}}}, "in_rev-vdW-DF2": {"apart": {"cyclo[C(CO)CHCHCHCH]*": "O to 1 Rh; C to 3 Rh; C to 1 Rh (×5)", "cyclo[C(C)CHCHCHCH]*": "C to 3 Rh; C to 1 Rh (×5)", "O*": "O to 2 Rh"}, "along_the_path": {"before": {"eV_against_the_top_on_the_structures_mesh": -0.8, "parting_O1–C2_Å": 1.35, "bonded": "O to 2 Rh; C to 2 Rh; C to 1 Rh (×5)"}, "top": {"eV_against_the_top_on_the_structures_mesh": 0.0, "parting_O1–C2_Å": 1.99, "bonded": "O to 2 Rh; C to 3 Rh; C to 1 Rh (×5)"}, "after": {"eV_against_the_top_on_the_structures_mesh": -0.26, "parting_O1–C2_Å": 2.87, "bonded": "O to 2 Rh; C to 3 Rh; C to 1 Rh (×5)"}}, "at_the_top": {"bonds_to_the_slab_Å": {"O1–Rh(s)": [1.94, 1.95], "C2–Rh(s)": [1.98, 2.02, 2.22], "C3–Rh(s)": [2.13], "C4–Rh(s)": [2.13], "C6–Rh(s)": [2.27], "C8–Rh(s)": [2.23], "C10–Rh(s)": [2.22]}, "own_bonds_Å": {"C2–C3": 1.45, "C3–C4": 1.5, "C4–C6": 1.47, "C6–C8": 1.43, "C3–C10": 1.45, "C8–C10": 1.47}, "bader_charge_e": -1.0, "bader_charges_e": {"O1": -0.73, "C2": -0.17, "C3": -0.03, "C4": -0.09, "C6": -0.09, "C8": -0.1, "C10": -0.09}, "work_function_eV": {"clean": 5.15, "with_it": 4.63}, "d_band_centre_of_the_bonded_atoms_when_clean_eV": -1.75, "largest_move_of_a_slab_atom_Å": 0.21, "wavenumbers_cm-1": "368i 110 184 250 275 332 354 401 434 498 559 565 623 701 750 752 765 819 857 876 950 965 1028 1144 1179 1223 1298 1303 1348 3032 3082 3088 3101", "structure_Å": "O1 0.00 0.00 1.16; C2 1.18 1.27 0.18; C3 2.17 1.79 1.11; C4 3.53 1.21 1.31; H5 3.65 0.17 1.65; C6 4.34 2.30 1.88; H7 5.25 2.11 2.45; C8 3.54 3.48 2.01; H9 3.77 4.31 2.69; C10 2.18 3.16 1.57; H11 1.29 3.73 1.86; Rh(s) 0.58 -1.51 0.08; Rh(s) -1.61 0.30 0.11; Rh(s) -0.13 2.02 -1.17; Rh(s) 1.93 0.26 -1.35; Rh(s) 2.32 2.98 -0.64; Rh(s) 4.39 1.14 -0.65; Rh(s) 4.73 3.69 0.13"}}, "notes": ["No barrier was sought between the gas and its adsorbed state."], "run_times": ["a search for a fragment's poses with the learned potential PET-MAD (83 atoms): 702 s on 16 vCPUs (Intel Xeon).", "a search for a step's saddles with the learned potential PET-MAD (83 atoms): 359 s on 16 vCPUs (AMD EPYC).", "rev-vdW-DF2 search for a saddle and its ends in our DFT code, with the learned potential PET-MAD choosing the steps (83 atoms): 1,112 s on 16 vCPUs (Intel Xeon).", "rev-vdW-DF2 relaxation of a slab in our DFT code (72 atoms): 34 s on 16 vCPUs (AMD EPYC).", "rev-vdW-DF2 single point on a slab in our DFT code, with a search for lower electronic states, 3 runs (72 to 83 atoms): 25 to 407 s each on 16 vCPUs (AMD EPYC).", "r²SCAN+rVV10 single point on a slab in our DFT code, with a search for lower electronic states, 2 runs (72 to 83 atoms): 122 to 191 s each on 16 vCPUs (AMD EPYC).", "optB88-vdW single point on a slab in our DFT code, with a search for lower electronic states, 2 runs (72 to 83 atoms): 38 to 118 s each on 16 vCPUs (AMD EPYC, Intel Xeon).", "RPBE single point on a slab in our DFT code, with a search for lower electronic states, 2 runs (72 to 83 atoms): 29 to 62 s each on 16 vCPUs (AMD EPYC, Intel Xeon).", "searches for saddles and their ends with a learned potential, and not DFT (83 atoms): 21 s on one shared H100.", "rev-vdW-DF2 force constants of an adsorbate by finite differences in our DFT code, 2 runs (83 atoms): 631 to 882 s each on 16 vCPUs (AMD EPYC, Intel Xeon)."]}